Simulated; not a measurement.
{"property": "capture of carriers at a defect's level", "host": "monoclinic HfO₂", "formula": "HfO2", "space_group": "P2_1/c", "defect": "F on a site of O next to a vacancy of Hf", "symbol": "F_O–v_Hf", "level": "(+1/0)", "lies_on": "site 2 of O's 2 kinds (3 Hf at a mean 2.08 Å in the crystal)", "method": "Every value is calculated by DFT, and not measured, in our plane-wave PAW DFT code. Each is under its method's name: the screened hybrid HSE06; DD-r²SCAN, which is r²SCAN with a share of 1/ε∞ = 0.22 of unscreened exact exchange; the middle-range hybrid HISS; or plain r²SCAN, whose gap is too narrow. The cell has 144 sites, on r²SCAN's lattice, with one mean-value k-point and smooth cutoffs centred on 510 eV (HSE06 and HISS) and 570 eV (DD-r²SCAN and r²SCAN). Each charge's start came from a search of many sites, shapes and spins in r²SCAN and HSE06, on an earlier build. HSE06 relaxed those starts. To find two states that a downhill path joins, one charge's structure is then given the other charge and relaxed. Each method relaxed both states at those spins, and followed each along the line through the minima, with closed shells kept unpolarised. Lower electronic states were searched for at both minima's structures, and not at the other points. The points take a looser SCF tolerance than the default, which moved a test's energy by under 0.2 meV. Where the carrier leaves its orbital on the defect, the difference of the two curves is extended as a straight line. Levels have Kumagai and Oba's correction (Phys. Rev. B 89, 195205), and count from that method's own band edges. The ions beyond the cell are added, as a second vibration that a point charge displaces, to the relaxation energies, Huang–Rhys factors, light, barriers and cross-sections. Cross-sections follow Alkauskas, Yan and Van de Walle (Phys. Rev. B 90, 075202), on each method's anharmonic curves. All take HSE06's electron–phonon coupling with the bands within 26 meV of the edge, uncorrected for the cell's charge, and a point charge's Sommerfeld factor at HSE06's harmonic mean mass. That analysis is by our own code. There is no spin–orbit coupling, dispersion term, vibrational entropy or narrowing of the gap by vibrations.", "lab_check": {"result": "This kind missed most of the marks that were set before it was compared with measurements. Only its levels passed. The figures are HSE06's, mostly for Si, Ge and GaN, and no gate oxide or silicon nitride was checked.", "levels": "Passed in HSE06 and DD-r²SCAN, and missed in the other two. 55 of 57 were found, and missed by 0.13 eV on average (10% of the gap), and by up to 0.67. DD-r²SCAN's missed by 0.13, HISS's by 0.18 and r²SCAN's by 0.28. Differences within a host missed by 0.14 eV, which is 90% of their mean size, though those over 0.2 eV had the right sign in 93% of pairs. The only three in oxides (Ga₂O₃ and ZnO) were all about 0.4 eV too shallow (34 to 71% of their depth). HSE06's gaps of GaN and AlN are 8% too narrow, and the other hybrids' 5 to 16% too wide. Oxides' gaps may be further off.", "relaxation_energies": "Missed. 20 were too large by 0.17 eV on average (53% of the measured mean), as an offset and not a factor, and the other hybrids' were larger still. In GaN about 0.07 eV of that comes from how the measured ones are defined. Changes within a host were good to 28%, and those over 0.1 eV had the right sign in 96% of pairs. Ten phonon energies were 37% too low, largely as they leave out the ions beyond the cell.", "light": "Missed. All 16 energies were too low, by 0.45 eV on average (17%; DD-r²SCAN's missed by 12% and HISS's by 11%) and by up to 1.3 in ZnO, though changes over 0.2 eV within a host all had the right sign. Ten widths in GaN were within 11% on average, but their order was unreliable.", "cross_sections": "Missed badly. 30 of 44 got a value. The 16 that release under three times their relaxation energy were off by a median factor of 10, and by up to 10⁵. The other 14 were off by a median factor of about 6,000, and by up to 10¹⁰ or more, nearly all too low, as were all 7 at attractive centres.", "barriers": "Missed. The cross-sections' own had a value for only 11, which missed by 0.02 eV on average, or as much as their size. Of the 16 classical barriers on the curves, 8 were under 0.1 eV, and the rest were 0.12 to 2.3 eV. So a high barrier or a small cross-section here doesn't show that the real capture is slow."}, "known_error": "A random sample, of 69 levels of 25 defects, was repeated in HSE06 in a cell about twice as large, at one k-point. In gaps over 2 eV the levels moved by 0.3% of the gap on average, the relaxation energies by 1.5% of their mean and the barriers by 5% of theirs. In narrower gaps those were 1.3%, 7% and 27%, the last mostly in a few cases. Cross-sections typically moved under twofold, but at worst by over 10⁵ (in Ge). By the later, fuller set of those repeats, about one in nine distances between the minima, and one in seven Huang–Rhys factors, moved by 10% or more. Searching 26 crossings in all coordinates changed their barriers by about 20% of their mean, and lowered 5 by over 0.1 eV. In a small cell, VASP's HSE06 repeated 172 sums of the two relaxation energies to 0.3% of their mean in the wider gaps, and to 0.5% in the narrower. In one more it ended in another electronic state, and was 55% higher. A barrier that rests on an extended curve is rough. Searching 61 defects again, with three times the random moves, found a lower state at 7 of their 183 stable charges (4%).", "definitions": "Q is the mass-weighted distance along the straight line from the higher charge's minimum (x = 0) to the lower's (x = 1). A charge's relaxation energy is its energy at the other's structure above its own minimum. Its phonon energy is from the cell's curvature along Q about that minimum, and its Huang–Rhys factor counts the phonons in its relaxation. A barrier on the curves is the least classical energy at which the two states meet, with the carrier at its band's edge. Tunnelling or a crossing off the line can make a real activation energy far lower, and a repulsive centre's field adds to it. Marcus's is (released − λ)²/4λ, for the mean relaxation energy λ, where the two are within twofold. A capture is inverted if it releases more than the final charge's relaxation energy. Light's energies are vertical ones, between the level and that band's edge. They're given where they lie in the gap and both charges keep the carrier on the defect, and don't show that it glows. A width is at half height, for a Gaussian. It takes one vibration along the line for all those in the cell, and so is narrower than they would give wherever soft and stiff ones both take part. A cross-section is for direct capture by many phonons alone, into one final structure, and is the coefficient over √(3kT/m), with the density-of-states mass. It leaves out capture through excited or hydrogen-like states, other vibrations, Auger capture and light, so a real one can be far larger. The carrier is taken to be in its band, though many oxides trap holes by themselves. A host's atom between the sites, with an empty site beside it, has sometimes just swung aside by about 1 Å, with its bonds whole. A small v is a vacancy.", "notes_with_values_in_HSE06_unless_they_name_another_method": ["In this host HSE06 traps a hole with no defect, about 0.11 eV from its band's edge. So a defect binds one only by as much as its level is deeper than that.", "Some of these results are doubtful; see the notes after them."], "band_gap_eV": {"HSE06": 5.72, "DD-r²SCAN": 6.58, "HISS": 6.58, "r²SCAN": 4.59}, "level_above_valence_band_eV": {"HSE06": 1.31, "DD-r²SCAN": 1.73, "HISS": 1.73, "r²SCAN": 0.64}, "distance_between_the_minima_u½Å": {"HSE06": 3.48, "DD-r²SCAN": 3.37, "HISS": 3.46, "r²SCAN": 3.14}, "longest_move_of_an_atom_Å": {"HSE06": 0.36, "DD-r²SCAN": 0.36, "HISS": 0.36, "r²SCAN": 0.32}, "part_of_each_relaxation_energy_from_ions_beyond_the_cell_eV": 0.28, "states": [{"charge": 1, "net_spin_μB": 2, "structure_in_HSE06": "One O lies between the sites, with 1 O at 1.19 Å. One F lies on a 3-fold site of O, with 2 Hf at 2.05 to 2.14 Å and 3 O at 2.50 to 2.64 Å. A 7-fold site of Hf is empty, 1.15 Å from the O and 2.29 Å from the F. A 3-fold site of O is empty, 1.23 Å from the O and 2.64 Å from the F. The two empty sites are 2.05 Å apart. Those two atoms are 2.50 Å apart.", "relaxation_energy_eV": {"HSE06": 1.31, "DD-r²SCAN": 1.4, "HISS": 1.62, "r²SCAN": 0.85}, "phonon_energy_meV": {"HSE06": 29, "DD-r²SCAN": 31, "HISS": 31, "r²SCAN": 26}, "Huang_Rhys_factor": {"HSE06": 39.0, "DD-r²SCAN": 40.0, "HISS": 46.0, "r²SCAN": 26.0}}, {"charge": 0, "net_spin_μB": 1, "structure_in_HSE06": "One O lies between the sites, with 1 O at 1.30 Å and 1 Hf at 2.78 Å. One F lies on a 3-fold site of O, with 2 Hf at 2.04 to 2.10 Å and 2 O at 2.49 to 2.62 Å. A 3-fold site of O is empty, 1.26 Å from the O and 2.70 Å from the F. The two empty sites are 2.05 Å apart. Those two atoms are 2.49 Å apart.", "relaxation_energy_eV": {"HSE06": 1.79, "DD-r²SCAN": 1.83, "HISS": 1.94, "r²SCAN": 1.41}, "phonon_energy_meV": {"HSE06": 35, "DD-r²SCAN": 36, "HISS": 37, "r²SCAN": 33}, "Huang_Rhys_factor": {"HSE06": 46.0, "DD-r²SCAN": 46.0, "HISS": 48.0, "r²SCAN": 38.0}}], "electron_capture": {"reaction": "F_O–v_Hf(+1) + e⁻ → F_O–v_Hf(0)", "centre": "attractive", "energy_released_eV": {"HSE06": 4.41, "DD-r²SCAN": 4.85, "HISS": 4.84, "r²SCAN": 3.94}, "barrier_rests_on_an_extended_curve_in": "HSE06, DD-r²SCAN and r²SCAN", "Marcus's_barrier_eV": {"HSE06": 1.31, "DD-r²SCAN": 1.62, "HISS": 1.32, "r²SCAN": 1.75}, "emitted_light_eV": {"HSE06": 2.62, "DD-r²SCAN": 3.02, "HISS": 2.91, "r²SCAN": 2.53}, "its_width_at_0_K_eV": {"HSE06": 0.62, "DD-r²SCAN": 0.64, "HISS": 0.65, "r²SCAN": 0.58}, "absorbed_light_that_frees_the_carrier_eV": {"HSE06": 5.72, "DD-r²SCAN": 6.26, "HISS": 6.47}, "doubts_on_the_cross_section": "An attractive centre often captures much faster through its hydrogen-like states.", "direct_multiphonon_cross_section_at_300_K_cm²": {"HSE06": "under 1e-24", "DD-r²SCAN": "under 1e-24", "HISS": "under 1e-24", "r²SCAN": "under 1e-24"}, "in_HSE06": {"coupling_eV_per_u½Å": 0.009, "coupling_taken_at": "F_O–v_Hf(0)", "Sommerfeld_factor_at_300_K": 10.0}}, "hole_capture": {"reaction": "F_O–v_Hf(0) + h⁺ → F_O–v_Hf(+1)", "centre": "neutral", "energy_released_eV": {"HSE06": 1.31, "DD-r²SCAN": 1.73, "HISS": 1.73, "r²SCAN": 0.64}, "barrier_rests_on_an_extended_curve_in": "DD-r²SCAN and HISS", "barrier_on_the_curves_eV": {"HSE06": 0.0, "DD-r²SCAN": 0.04, "HISS": 0.0, "r²SCAN": 0.02}, "Marcus's_barrier_eV": {"HSE06": 0.01, "DD-r²SCAN": 0.0, "HISS": 0.0, "r²SCAN": 0.05}, "emitted_light_eV": {"DD-r²SCAN": 0.32, "HISS": 0.11}, "absorbed_light_that_frees_the_carrier_eV": {"HSE06": 3.1, "DD-r²SCAN": 3.56, "HISS": 3.67, "r²SCAN": 2.05}, "no_cross_section": "No usable electron–phonon coupling was obtained."}, "agreement_between_methods": {"the_level_lies": {"in the gap's lower half": "HSE06, DD-r²SCAN, HISS and r²SCAN"}, "the_lower_barrier_on_the_curves_is": {"the hole's": "HSE06, DD-r²SCAN, HISS and r²SCAN"}, "the_electron's_capture_is": {"inverted": "HSE06, DD-r²SCAN, HISS and r²SCAN"}, "the_hole's_capture_is": {"inverted": "HSE06, DD-r²SCAN and HISS", "not inverted": "r²SCAN"}, "range_of_λ_among_the_hybrids_as_percent_of_its_mean": 14}, "atoms_in_HSE06": {"orbital_that_takes_the_carrier": "By Löwdin's projections at x = 0.5 and one k-point, which can make like atoms differ, it has 46% on O1 (mostly p), 31% on O2 (mostly p) and 5% on O4 (mostly p), and 1% on the half of the atoms that is furthest from the defect.", "bonds_and_near_distances_that_change_most_Å_from_+1_to_0": ["Hf4–O2 2.576 → 2.192", "O6–O2 3.939 → 4.306", "O4–O2 3.306 → 3.652", "O2–O5 3.244 → 3.501", "Hf1–O1 3.028 → 2.775", "Hf5–O2 2.650 → 2.404", "O1–O2 1.191 → 1.300", "Hf5–O13 2.028 → 2.098", "O11–Hf6 2.304 → 2.242"], "columns": "atom | place at x = 0, in Å from the defect's middle | move to x = 1, in Å | moments at x = 0 and 1, in μB | Bader charges likewise", "nearest_atoms": ["O1 | 0.18 -0.04 -0.80 | 0.27 0.20 0.06 | 0.99 0.60 | 0.06 -0.25", "F1 | -0.09 0.83 1.53 | -0.06 0.00 0.05 | 0.01 0.01 | -0.79 -0.79", "O2 | 0.21 1.13 -1.02 | 0.21 0.28 -0.10 | 0.83 0.33 | -0.15 -0.54", "Hf1 | 1.63 -0.26 1.85 | -0.04 0.03 -0.09 | 0.01 0.00 | 2.76 2.78", "Hf2 | -1.44 2.36 2.16 | -0.01 0.01 0.00 | 0.00 0.00 | 2.79 2.79", "O3 | 2.79 -1.38 0.57 | 0.04 -0.01 0.00 | 0.01 0.00 | -1.42 -1.43", "Hf3 | 2.09 -2.62 -1.06 | -0.01 0.02 0.00 | 0.00 0.00 | 2.74 2.74", "O4 | -1.64 -1.42 -2.03 | -0.02 -0.03 -0.02 | 0.04 0.00 | -1.32 -1.33", "O6 | -2.10 -1.51 0.77 | -0.01 -0.01 0.00 | 0.00 0.00 | -1.34 -1.34", "O7 | -2.05 1.33 -2.27 | -0.06 -0.02 0.02 | 0.03 0.00 | -1.34 -1.35", "O8 | -0.60 1.62 4.00 | -0.02 0.03 0.02 | 0.00 0.00 | -1.36 -1.36", "O9 | 1.22 -1.72 -2.73 | 0.02 -0.04 -0.04 | 0.02 0.01 | -1.36 -1.36", "O10 | 0.25 -3.42 -1.13 | 0.00 0.00 0.00 | 0.00 0.00 | -1.36 -1.37", "O11 | 2.54 1.27 0.50 | 0.08 0.02 0.02 | 0.00 0.00 | -1.42 -1.41", "Hf4 | 2.15 2.82 -0.90 | -0.05 -0.02 0.01 | 0.02 0.01 | 2.73 2.74", "Hf5 | -0.57 2.34 -3.24 | 0.03 -0.07 0.10 | 0.01 0.01 | 2.74 2.76", "Hf6 | 3.78 2.32 2.14 | 0.01 0.00 0.00 | 0.00 0.00 | 2.77 2.77", "O12 | -3.95 -1.71 -2.79 | -0.02 0.01 0.00 | 0.00 0.00 | -1.35 -1.35"]}, "curves_in_HSE06": {"columns": "x | Q in u½Å | the cell's energy in eV above its own minimum, of F_O–v_Hf(+1) | of F_O–v_Hf(0). Brackets mark a point that the curve leaves out, as one charge's electrons are changing their state there or before it, and a dash one that wasn't obtained.", "points": ["-1.43 | -4.97 | 2.608 | –", "-1.06 | -3.68 | 1.405 | (5.479)", "-0.70 | -2.43 | 0.605 | 3.945", "-0.34 | -1.20 | 0.145 | 2.590", "0.00 | 0.00 | 0.000 | 1.503", "0.25 | 0.87 | 0.074 | 0.878", "0.50 | 1.74 | 0.291 | 0.407", "0.75 | 2.61 | 0.627 | 0.106", "1.00 | 3.48 | 1.030 | 0.000", "1.29 | 4.49 | (1.468) | 0.161", "1.55 | 5.41 | – | 0.625", "1.81 | 6.30 | – | 1.428", "2.06 | 7.17 | – | 2.629"]}, "host_crystal": {"primitive_cell_Å": ["5.1136 0.0000 -0.0068", "0.0000 5.1816 0.0000", "-0.8647 0.0000 5.2237"], "supercell_matrix": [[-1, 2, -1], [1, 2, 1], [2, -1, -1]], "nearest_image_Å": 12.4, "means_over_directions_in_r²SCAN": {"optical_permittivity": 4.55, "static_permittivity": 17.6, "mean_longitudinal_optical_phonon_meV": 83}, "masses_of_one_band_and_valley_in_HSE06": {"electron": {"density_of_states": 1.6, "harmonic_mean": 1.3}, "hole": {"density_of_states": 3.1, "harmonic_mean": 2.7}}}, "notes_on_the_results": {"notes_with_values_in_HSE06_unless_they_name_another_method": ["This F_O–v_Hf(0) lies 0.17 eV above the lowest that was found at that charge, and so is metastable. The level between the two charges' lowest states is at 1.14 eV from the valence band's edge."]}, "run_times": ["HSE06 relaxation and search for lower electronic states in our DFT code, 4 runs (143 atoms): 31 to 75 s each on one H100.", "HSE06 in our DFT code: both charges' relaxations, the points of both curves, and the searches for lower electronic states (143 atoms): 371 s on one H100.", "HSE06 relaxation of the perfect supercell, and band edges in the primitive cell, in our DFT code (144 atoms): 19 s on one H200.", "HSE06 electron–phonon couplings with the band edges in our DFT code (143 atoms): 225 s on one H100.", "DD-r²SCAN in our DFT code: both charges' relaxations, the points of both curves, and the searches for lower electronic states (143 atoms): 437 s on one H100.", "DD-r²SCAN relaxation of the perfect supercell, and band edges in the primitive cell, in our DFT code (144 atoms): 26 s on one H200.", "HISS in our DFT code: both charges' relaxations, the points of both curves, and the searches for lower electronic states (143 atoms): 374 s on one H100.", "HISS relaxation of the perfect supercell, and band edges in the primitive cell, in our DFT code (144 atoms): 49 s on one H200.", "r²SCAN in our DFT code: both charges' relaxations, the points of both curves, and the searches for lower electronic states (143 atoms): 2,260 s on 32 vCPUs (AMD EPYC 9755).", "r²SCAN relaxation of the perfect supercell, and band edges in the primitive cell, in our DFT code (144 atoms): 21 s on 32 vCPUs (AMD EPYC)."]}